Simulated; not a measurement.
{"formula": "LiLa2WO6", "space_group": "P2_1/c", "property": "band gap", "method": {"name": "HSE06, without phonons or spin–orbit coupling", "program": "dft", "known_error": "In our one test on a magnet of a 4d or 5d metal HSE06's gap was about 2 eV wider than the measured one, and in 44 magnetic insulators of 3d metals it missed by 0.7 eV on average."}, "notes": ["Spin–orbit coupling, which is left out, may change this gap.", "An atomic sphere holds only a third to three quarters of a 4d or 5d ion's spin.", "Coordinates of k are in the reciprocal axes of the conventional cell.", "The remaining notes are on the crystal's structure and ground state.", "The gap in r²SCAN+U may be too narrow, but a U on Mo or W can also open a gap in a crystal that is really a metal.", "The magnetic orders were compared without spin–orbit coupling, which is strong on W, and can change which is lowest.", "r²SCAN+U can choose the wrong magnetic order, or give one to a crystal that really has none.", "A U can give moments to a compound with one d electron that really has none, as it does the metal SrVO₃, and VO₂, whose ions really pair."], "caution": "Some of these results are doubtful; see the notes after them.", "values": {"band_gap_eV": 1.64, "gap_type": "indirect", "valence_top_at": "zone-boundary point k = (0.5, 0.5, 0)", "conduction_bottom_at": "zone-boundary point k = (0.5, 0, 0)", "least_direct_gap_eV": 1.74, "least_direct_gap_at": "zone-boundary point k = (0.5, 0.5, −0.5)", "band_gap_with_spin_orbit_eV": null, "sizes_of_the_largest_moments_within_atomic_spheres_μB": {"W": 0.39}}, "structure": {"cell": {"a": 5.643, "b": 5.664, "c": 9.716, "beta": 125.35}, "sites": [["Li", "2a", 0, 0, 0], ["La", "4e", 0.2403, 0.0546, 0.7485], ["W", "2d", 0.5, 0, 0.5], ["O", "4e", 0.1705, 0.1884, 0.4583], ["O", "4e", 0.255, 0.718, 0.4472], ["O", "4e", 0.3488, 0.0158, 0.2586]], "relaxed_in": "r²SCAN+U (U = 3 eV on W)", "starting_structure": "a calculated one from the Alexandria database"}, "ground_state": {"method": "r²SCAN+U", "program": "dft", "energy_above_hull_meV_per_atom": 26, "band_gap_eV": 1.66, "band_gap_with_spin_orbit_eV": 1.61, "magnetic_order": "antiferromagnetic"}, "notes_on_the_results": {"notes": ["HSE06 can hold up moments and open a false gap in a compound of a 4d or 5d metal that is really a metal, as many ruthenates and molybdates are.", "HSE06 with spin–orbit coupling isn't set up here for magnets. The change that the coupling makes in r²SCAN+U would leave a gap of 1.59 eV, but what it does to this partly filled shell there needn't hold in HSE06.", "The remaining notes are on the crystal's structure and ground state.", "The lowest calculated mixture of competing phases rests on the fitted energy of W, with which that metal's compounds are usually off by 0.1 eV for each of its atoms, and seldom by over 0.3. Alloys and other metal-rich compounds of W are left out in r²SCAN+U, and one of them might lower the mixture."]}, "run_times": {"this_property": ["HSE06 single point with band energies, 2 runs (20 atoms, 36 k-points, spin-polarised): 97 s (bands at 8 k-points) and 2.4 min (bands at 9 k-points) on 16 vCPUs (Intel Xeon).", "PBEsol+U single point, 2 runs (20 atoms, 12 k-points, spin-polarised): 9 to 11 s each on 4 vCPUs (Intel Xeon).", "PBEsol+U search for the lowest filling of the orbitals (20 atoms, 12 k-points, spin-polarised, light settings): 85 s on 4 vCPUs (Intel Xeon).", "Together these used 71 vCPU-minutes."]}}